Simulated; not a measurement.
{"formula": "BiIn2CrS6", "space_group": "P2_1/m", "property": "magnetic ground state among collinear orders", "method": {"name": "r²SCAN+rVV10", "program": "dft", "known_error": "On metals of V to Ni other than oxides and halides in our tests, it told rightly whether a magnet has a net moment or is an antiferromagnet in 82 of 96, made strong magnets' net moments 14% too large on average, and gave moments to 13 of 22 that have no magnetic order. Its competing phases and elements may have used any of our builds. Put on one zero, their energies agreed within 0.13 meV per atom in nine of ten, but about one magnetic run in fifty ended in another state."}, "notes": ["The moments are spins alone, and a site's is that within a sphere whose radius is about 0.4 of its atom's shortest bond.", "A label such as S1 counts that element's sites, in the structure's order.", "The values with spin–orbit coupling rest on a further run, with no atom moved and the spins started along c. All the others leave it out.", "Plain r²SCAN's moments in the antiferromagnetic metals that we tested were about right where the measured ones are large, but 1 to 2 μB too high where those are about 2 μB or less. Plain r²SCAN also gives moments, small or large, to many metals that have no magnetic order.", "Without a U, r²SCAN+rVV10 can turn an insulating sulfide or selenide with moments into a metal, as r²SCAN did GaV₄S₈ in our tests, though most such metals had no gap in HSE06 either."], "caution": "Some of these results are doubtful; see the notes after them.", "structure": {"cell": {"a": 11.129, "b": 3.828, "c": 12.235, "beta": 116.25}, "sites": [["Bi", "2e", 0.2022, 0.25, 0.11], ["In", "2e", 0.592, 0.25, 0.1431], ["In", "2e", 0.9671, 0.25, 0.7208], ["Cr", "2e", 0.2719, 0.25, 0.5935], ["S", "2e", 0.0718, 0.25, 0.4273], ["S", "2e", 0.2298, 0.25, 0.7616], ["S", "2e", 0.5887, 0.25, 0.9315], ["S", "2e", 0.6065, 0.25, 0.3695], ["S", "2e", 0.7347, 0.25, 0.723], ["S", "2e", 0.9605, 0.25, 0.1061]], "relaxed_in": "r²SCAN+rVV10", "starting_structure": "a calculated one from the Open Quantum Materials Database"}, "values": {"magnetic_order": "antiferromagnetic", "kind_of_order_is_decided_in_this_method": false, "net_moment_μB_per_formula_unit": 0.0, "site_moments_μB": {"Cr": [2.65, -2.65], "S1": [0.04, -0.04], "S2": [0.05, -0.05], "S4": [0.12, -0.12]}, "with_spin_orbit": {"sizes_of_spin_moments_μB": {"Cr": 2.66}}, "without_it_on_the_same_k_points": {"sizes_of_spin_moments_μB": {"Cr": 2.66}}, "list_of_orders": [{"order": "the ground state's order (spins opposed in none of the Cr–Cr pairs at 3.83 Å, all at 5.78 Å, none at 6.69 Å and all at 9.14 Å)", "energy_meV_per_magnetic_atom": -4.4}, {"order": "spins opposed in none of the Cr–Cr pairs at 3.83 Å, all at 5.78 Å, all at 6.69 Å and all at 9.14 Å", "energy_meV_per_magnetic_atom": -4.1}, {"order": "spins opposed in none of the Cr–Cr pairs at 3.83 Å, all at 5.78 Å, none at 6.69 Å and none at 9.14 Å", "energy_meV_per_magnetic_atom": -3.6}, {"order": "spins opposed in none of the Cr–Cr pairs at 3.83 Å, all at 5.78 Å, all at 6.69 Å and none at 9.14 Å", "energy_meV_per_magnetic_atom": -3.2}, {"order": "parallel spins", "energy_meV_per_magnetic_atom": 0}, {"order": "spins opposed in all of the Cr–Cr pairs at 3.83 Å, half at 5.78 Å, half at 6.69 Å and half at 9.14 Å", "energy_meV_per_magnetic_atom": 136}]}, "ground_state": {"method": "r²SCAN+rVV10", "program": "dft", "energy_above_hull_meV_per_atom": 128}, "notes_on_the_results": {"notes": ["By their coarse meshes of k-points, the list's energies can be several meV off.", "Started from a learned potential's guess instead, DFT relaxes the crystal into another form, with space group P2_1/m and 23.88 Å³ per atom, which is 34 meV per atom lower, and which the energy above the hull doesn't count. That form is antiferromagnetic, with moments of up to 2.77 μB within atomic spheres.", "The magnetic order is undecided, since the lowest states are too close to rank with confidence. One of them has a net moment of 3.0 μB per formula unit, and the values are for another. Spins are parallel out to 3.83 Å, and opposed in all of the Cr–Cr pairs at 5.77 Å and in none at 6.70 Å. The spins form (1 0 −1) layers 3.5 to 6.3 Å apart, two up and two down.", "This is the lowest state found from 11 collinear starts. The list's distances and energies, per Cr, are from rougher runs with fewer k-points, on the structure relaxed from parallel spins. With the two compared states relaxed and with the full k-points, this state lies 1.3 meV per Cr below parallel spins. The list leaves out further states, from −0.6 up."]}}